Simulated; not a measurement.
{"formula": "LuBiO4", "space_group": "C2/c", "property": "surface energy and band edges", "of": {"face": "(1 1 0)", "termination": "O, with Bi at 0.69 Å beneath it as cut"}, "method": {"name": "r²SCAN on a slab, with HSE06 for the band edges that are marked so", "program": "dft", "known_error": "In our tests on ten faces, ionisation energies were on average 0.4 eV off in HSE06 and 0.8 in r²SCAN, and up to 1.1 and 1.7 too low (MgO), and seven faces' affinities 0.3 and 0.4 eV off on average, and up to 0.9 and 1.2; the surface energy is untested."}, "notes": ["The band edges given are the crystal's own.", "The surface stress is rough: in our test on one face of a metal, it went from 0.8 to 1.9 N/m with the mesh and the thickness.", "The cut isn't flat, but goes round some atoms.", "The cut breaks 18.9 Bi–O (2.03 to 2.36 Å) and 6.3 Lu–O (2.30 Å) bonds per nm², for the two new faces together.", "The slab is bare and stoichiometric. A learned potential (PET-OMat) chose its cut and starting positions, from which r²SCAN relaxed it, with its middle held. A reconstruction may have been missed."], "caution": "Some of these results are doubtful; see the notes after them.", "values": {"surface_energy_J_per_m2": 1.18, "ionisation_energy_eV": 6.33, "electron_affinity_eV": 5.34, "ionisation_energy_hse06_eV": 7.32, "electron_affinity_hse06_eV": 5.29, "work_function_eV": 5.25, "gap_at_face_eV": 0.0, "tensile_surface_stress_averaged_over_directions_N_per_m": -1.3, "outer_atoms_move_out_from_slab_middle_A": {"O": -0.7}}, "structure": {"cell": {"a": 7.169, "b": 10.979, "c": 5.201, "beta": 131.8}, "sites": [["Lu", "4e", 0, 0.134, 0.25], ["Bi", "4e", 0, 0.6065, 0.25], ["O", "8f", 0.1824, 0.2807, 0.672], ["O", "8f", 0.248, 0.0279, 0.761]], "relaxed_in": "r²SCAN", "starting_structure": "a calculated one from the Open Quantum Materials Database", "slab": {"atoms": 60, "thickness_A": 24.0, "surface_cell": {"a": 5.2, "b": 6.56, "gamma": 68.6}}}, "ground_state": {"method": "r²SCAN", "program": "dft", "energy_above_hull_meV_per_atom": 0, "magnetic_order": "none"}, "notes_on_the_results": {"notes": ["Relaxing forms new O–O bonds of 1.50 Å.", "It moves O atoms by up to 1.7 Å, so the values are of a face that has rearranged, and may no longer end as it was cut.", "The face has states of its own at the Fermi level. Moments or a larger reconstruction could open a gap and lower the energy.", "HSE06 was run on a mesh that is coarse for a slab with no gap, so its band edges are less sure.", "The values leave out spin–orbit coupling, which takes the crystal's gap from 0.99 to 0.99 eV, and can move both band edges.", "Another cut of this face, which the learned potential puts about as low or lower, wasn't calculated to the end or failed a check.", "The remaining notes are on the crystal's structure and ground state.", "At its size, the gap in r²SCAN is typically 20 to 40% too narrow, by our tests, and can be under half the real one."]}, "run_times": {"this_property": ["The learned potential PET-OMat, first guess at the structure, which DFT may not use (12 atoms): 13 s on 4 vCPUs (AMD EPYC).", "The learned potential PET-OMat, screening and relaxations of candidate slabs, 3 runs (at most 128 atoms): from 45 s (1 face) to 7.6 min (13 faces) on 16 vCPUs (AMD EPYC), summing to 10 min.", "r²SCAN relaxation in a fixed cell, 7 runs (cell with vacuum): from 24 s (24 atoms, 25 k-points, 7 steps) to 1.7 min (72 atoms, 16 k-points, 8 steps) on 16 vCPUs (AMD EPYC), summing to 7.1 min.", "r²SCAN single point, 11 runs: from 16 s (24 atoms, 36 k-points, cell with vacuum) to 4.2 min (60 atoms, 99 k-points, cell with vacuum) on 16 vCPUs (AMD EPYC), summing to 13 min.", "r²SCAN single point, 4 runs: from 16 s (24 atoms, 12 k-points, cell with vacuum) to 31 s (12 atoms, 252 k-points) on 4 vCPUs (AMD EPYC), summing to 97 s.", "r²SCAN single point with band energies, 3 runs (cell with vacuum): from 52 s (36 atoms, 36 k-points, bands at 38 k-points) to 2.2 min (60 atoms, 99 k-points, bands at 29 k-points) on 16 vCPUs (AMD EPYC), summing to 4.8 min.", "r²SCAN single point with band energies, 2 runs (12 atoms, bands at 1 k-point): 9 s (112 k-points) and 12 s (128 k-points) on 4 vCPUs (AMD EPYC).", "HSE06 single point with band energies (12 atoms, 112 k-points, bands at 1 k-point): 32 s on 16 vCPUs (AMD EPYC).", "HSE06 single point, 3 runs (cell with vacuum): from 3.8 min (24 atoms, 12 k-points) to 51 min (36 atoms, 16 k-points) on 16 vCPUs (AMD EPYC), summing to 82 min.", "Together these used 31 vCPU-hours.", "These runs were for 4 cuts of its faces together."]}}